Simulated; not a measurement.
{"formula": "TbPO4", "space_group": "I4_1/amd", "property": "the elastic constants, and the bulk, shear and Young's moduli", "method": {"name": "small strains, starting from the crystal as relaxed in r²SCAN+D4", "program": "our DFT code", "run_in": "r²SCAN+D4", "as_run": ["Our DFT code strained the relaxed crystal, in r²SCAN+D4."], "in_general": "The cell is strained slightly along each independent direction, its atoms are relaxed, and the elastic constants are read from the stresses, in the ground state's own method and magnetic order. The moduli are Hill's means for a dense polycrystal at 0 K. They say how a perfect crystal gives at first, and nothing of when it yields or breaks. Our DFT code, VASP or ABINIT gives the forces and stresses, and our own scripts fit the constants to them. Outside our DFT code they also relax the atoms, and they correct VASP's stress for its cutoff.", "caveats": ["Our PAW files hold the 4f electrons of Tb in the core, as those of a trivalent ion, so its 4f moments and levels are left out unless a method treats that shell by name."]}, "notes": ["Our DFT code strained the relaxed crystal, in r²SCAN+D4."], "caution": "Some of these results are doubtful; see the notes after them.", "structure": {"origin_choice": 2, "cell": {"a": 6.904, "c": 6.035}, "sites": [["Tb", "4a", 0, 0.75, 0.125], ["P", "4b", 0, 0.25, 0.375], ["O", "16h", 0, 0.0753, 0.2164]], "relaxed_in": "r²SCAN+D4", "starting_structure": "a measured one from the Crystallography Open Database"}, "values": {"bulk_modulus_in_GPa": 158, "shear_modulus_in_GPa": 65, "Young's_modulus_in_GPa": 172}, "notes_on_the_results": {"notes": ["Elastic constants in GPa (atoms relaxed under strains of about 1%, x along a and y in the plane of a and b): C₁₁ = 298, C₁₂ = 31.7, C₁₃ = 103, C₃₃ = 386, C₄₄ = 76.3, C₆₆ = 16.0.", "A polycrystal, by Hill's mean: bulk modulus 158 GPa, shear modulus 65.4 GPa, Young's modulus 172 GPa, Poisson's ratio 0.32. The crystal is so anisotropic that the mean is only a rough guide, since Reuss's and Voigt's bounds put the shear modulus between 47.5 and 83.3 GPa.", "A scan of these strained cells with the program dftd4 found no sharp step in D4."]}, "run_times": {"this_calculation": ["Our DFT code, r²SCAN+D4 relaxation in a fixed cell for the elastic constants, 2 runs (12 atoms, 5×5×5 k-mesh, 6 steps): 13 to 17 s each on 16 vCPUs.", "Our DFT code, r²SCAN+D4 relaxation in a fixed cell for the elastic constants, 3 runs (12 atoms, 5×5×5 k-mesh): from 11 s (3 steps) to 19 s (4 steps) on 4 vCPUs (AMD EPYC), summing to 49 s.", "dftd4, D4 dispersion coefficients under strain (12 atoms): 2 s on 4 vCPUs (AMD EPYC).", "Together these used 11 vCPU-minutes."]}}